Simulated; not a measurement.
{"formula": "CaCo5Si3", "space_group": "Cmcm", "property": "relaxed structure and formation energy", "method": {"name": "r²SCAN", "program": "dft", "known_error": "On magnetic metals in our tests, it missed measured formation enthalpies by 0.08 eV per atom and volumes by 2% on average. Its competing phases and elements may have used any of our builds. Put on one zero, their energies agreed within 0.13 meV per atom in nine of ten, but about one magnetic run in fifty ended in another state."}, "notes": ["A learned potential took the relaxation's first steps, and DFT finished it. No distortion of lower symmetry was looked for, except any that an order of spins or orbitals brings, so the crystal may be unstable against one.", "The hull is built from a list of measured and predicted phases of these elements, in the same method. Most of those were relaxed by a learned potential and then loosely by DFT, which in a few left the potential's cell as it was.", "In our tests the cohesive energies of 22 transition metals missed by 0.4 eV per atom on average, and a compound carries its elements' errors in proportion.", "The states at the Fermi level are averaged over about 0.1 eV.", "A label such as Co1 counts that element's sites, in the structure's order.", "The formation energy is relative to fcc Ca, ferromagnetic fcc Co (lower in r²SCAN than its usual form) and diamond Si.", "Our list of phases has no other structure of this formula, so none was compared.", "r²SCAN puts the magnetic metals Cr, Fe and Co too low in energy beside many of their compounds, so one that has been made can seem unstable, most of all where that element is among its competing phases. In our tests, the formation energies of CoSb, Co₂P, Zr₂Co, HfCo₂, FeGe, FeSi and Cr₃Si lay about 0.1 to 0.2 eV per atom above measured ones, but those of Pt's alloys with Cr or Fe (CrPt₃, FePt, FePt₃ and Fe₃Pt) lay about as far below.", "r²SCAN can give a metal moments that are too large, or that the real one lacks, and can choose the wrong order."], "values": {"formation_energy_eV_per_atom": -0.355, "energy_above_hull_meV_per_atom": 56, "cohesive_energy_eV_per_atom": 4.77, "band_gap_eV": 0.0, "states_at_fermi_level_per_eV_per_atom": 0.43, "unenhanced_sommerfeld_coefficient_mJ_per_K2_per_mol_of_atoms": 1.01, "density_g_per_cm3": 5.65, "volume_Å3_per_atom": 13.69, "magnetic_order": "ferromagnetic", "kind_of_order_is_decided_in_this_method": true, "net_moment_μB_per_formula_unit": 4.96, "dimensions_of_bonding": 3, "is_polar": false, "nearest_neighbours_Å": {"Co–Si": 2.19, "Co–Co": 2.34, "Ca–Si": 3.0}, "neighbours": {"Ca": "7 Si (4 at 3.00, 2 at 3.20 and 1 at 3.50 Å) and 14 Co at 3.17 to 3.56 Å [2 more Si at 3.77 Å]", "Co1": "6 Co (2 at 2.35 and 4 at 2.46 Å) and 6 Si (4 at 2.55 and 2 at 2.91 Å)", "Co2": "4 Si (1 at 2.19, 2 at 2.29 and 1 at 2.31 Å), 5 Co (1 at 2.35, 2 at 2.75 and 2 at 2.78 Å) and 3 Ca (2 at 3.17 and 1 at 3.27 Å)", "Co3": "4 Si (1 at 2.26, 1 at 2.31 and 2 at 2.36 Å), 6 Co (3 at 2.34 to 2.46 and 3 at 2.78 to 3.10 Å) and 3 Ca (1 at 3.50 and 2 at 3.56 Å)", "Si1": "8 Co (2 at 2.31, 4 at 2.36 and 2 at 2.91 Å) and 3 Ca (2 at 3.20 and 1 at 3.50 Å)", "Si2": "7 Co at 2.19 to 2.55 Å and 2 Ca at 3.00 Å"}, "shortest_distances_of_other_pairs_Å": {"Si–Si": 3.36, "Ca–Ca": 3.83}, "lowest_mixture_of_other_formulas": [{"formula": "CaCo2Si2", "space_group": "I4/mmm", "share_of_atoms": 0.556, "formation_energy_eV_per_atom": -0.547, "structure_is_from": "the Materials Project"}, {"formula": "Co3Si", "space_group": "Fm-3m", "share_of_atoms": 0.444, "formation_energy_eV_per_atom": -0.24, "structure_is_by_analogy": true}], "energy_above_that_mixture_meV_per_atom": 56}, "structure": {"cell": {"a": 3.826, "b": 12.139, "c": 10.616}, "sites": [["Ca", "4c", 0, 0.1908, 0.25], ["Co", "4a", 0, 0, 0], ["Co", "8f", 0, 0.1867, 0.5581], ["Co", "8f", 0, 0.4627, 0.1398], ["Si", "4c", 0, 0.9026, 0.25], ["Si", "8f", 0, 0.3667, 0.5426]], "relaxed_in": "r²SCAN", "before_relaxation": {"source": "a calculated one from the Alexandria database", "space_group": "Cmcm", "cell": {"a": 3.725, "b": 11.905, "c": 11.105}, "sites": [["Ca", "4c", 0, 0.1752, 0.25], ["Co", "4a", 0, 0, 0], ["Co", "8f", 0, 0.1921, 0.562], ["Co", "8f", 0, 0.4529, 0.1439], ["Si", "4c", 0, 0.8953, 0.25], ["Si", "8f", 0, 0.3776, 0.5424]]}}, "run_times": {"relaxation_and_ground_state": ["The learned potential PET-OMat, first guess at the structure, which DFT may not use (18 atoms): 10 s on 4 vCPUs (AMD EPYC).", "r²SCAN single point, 2 runs (18 atoms): 29 s (192 k-points, light settings) and 83 s (48 k-points, spin-polarised) on 4 vCPUs (Intel Xeon).", "r²SCAN single point, 27 runs (spin-polarised): from 24 s (36 atoms, 96 k-points, light settings) to 3.3 min (36 atoms, 216 k-points) on 16 vCPUs, summing to 30 min.", "r²SCAN relaxation, 6 runs (spin-polarised): from 44 s (18 atoms, 180 k-points, 6 steps) to 2.4 min (36 atoms, 90 k-points, 6 steps) on 16 vCPUs (Intel Xeon), summing to 10 min.", "r²SCAN single point, 4 runs (18 atoms, 192 k-points, spin-polarised, light settings): 7.6 to 11 min each on 16 vCPUs (Intel Xeon), summing to 38 min.", "r²SCAN single point with band energies (18 atoms, 432 k-points, bands at 168 k-points, spin-polarised): 51 s on 16 vCPUs (Intel Xeon).", "Together these used 21 vCPU-hours."]}}